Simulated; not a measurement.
{"formula": "RbSrBiCl6", "space_group": "P-31c", "property": "orbital make-up of the electronic states", "method": {"name": "r²SCAN+rVV10, with Löwdin's projections of the states", "program": "our DFT code", "known_error": "In our tests on 61 crystals, our DFT code and VASP agreed within 0.05 eV on a centre and 1 point on a share nine times in ten, but another choice of orbitals often changes a share by 10 to 60% of itself, and typically moves a centre by 0.1 eV, or by 0.3 for an early metal's d and 0.7 for a metal's p."}, "notes": ["Our DFT code projects the states on free atoms' orbitals, made orthogonal by Löwdin's method, and our own script averages over energy, so counts and shares are approximate.", "A shell's centre is the mean energy of the middle 80% of its filled states, over all its element's atoms, and its marks are the means around their 10% and 90% points. Its count includes its share of the bonds, so a formally empty shell has one too.", "Energies are from the valence-band top, and states are counted down to −17 eV. A shell may have gaps between its marks, so its centre is a mean and needn't be a level. Weight in a distant band can pull a mark far out, and the centre too.", "The shares of the highest filled and the lowest empty state are means over any states that are degenerate with them. Those within 0.3 eV can differ, since a flatter band nearby can outweigh that state.", "The rest of the states lies in shells that aren't named, such as most elements' outer s, or in no orbital, as between the atoms. Most metals' empty p shells aren't projected on, so their neighbours' counts and shares take in part of that weight.", "The empty d shell of Sr is projected on for the shares, and not for the counts.", "The d shell of Sr is wide enough to take in part of the neighbours' states, so its weight in the filled states can be too high.", "These states are calculated without spin–orbit coupling, which would split Bi 6p and Rb 4p.", "The remaining notes are on the crystal's structure and ground state.", "Without spin–orbit coupling, the gap in r²SCAN+rVV10 of a compound of Pb, Bi or Po can be far wider than the real one, as it is in PbTe and Bi₂Te₃.", "With spin–orbit coupling a gap in r²SCAN+rVV10 is usually too narrow, so it needn't be nearer the real one than the gap without."], "structure": {"cell": {"a": 7.381, "c": 13.163}, "sites": [["Rb", "2b", 0, 0, 0], ["Sr", "2c", "1/3", "2/3", 0.25], ["Bi", "2d", "2/3", "1/3", 0.25], ["Cl", "12i", 0.0171, 0.3795, 0.632]], "relaxed_in": "r²SCAN+rVV10", "starting_structure": "a calculated one from the Alexandria database"}, "values": {"filled_shells": {"Rb 4p": {"electrons_per_atom": 6.0, "centre_eV": -8.52, "lower_mark_eV": -8.6, "upper_mark_eV": -8.5}, "Bi 6s": {"electrons_per_atom": 2.0, "centre_eV": -8.53, "lower_mark_eV": -12.5, "upper_mark_eV": -1.1}, "Bi 6p": {"electrons_per_atom": 1.8, "centre_eV": null, "lower_mark_eV": null, "upper_mark_eV": -2.9}, "Cl 3p": {"electrons_per_atom": 5.6, "centre_eV": -1.35, "lower_mark_eV": -2.7, "upper_mark_eV": -0.6}}, "shares_within_0.3_eV_of_the_valence_band_top_percent": {"Cl 3p": 81, "Bi 6s": 15, "Sr 4d": 2, "the rest": 1}, "shares_within_0.3_eV_of_the_conduction_band_bottom_percent": {"Bi 6p": 63, "Cl 3p": 23, "Sr 4d": 2, "the rest": 13}, "shares_of_the_highest_filled_state_percent": {"Cl 3p": 82, "Bi 6s": 15, "Sr 4d": 2, "the rest": 1}, "shares_of_the_lowest_empty_state_percent": {"Bi 6p": 59, "Cl 3p": 21, "the rest": 20}}, "ground_state": {"method": "r²SCAN+rVV10", "program": "our DFT code", "energy_above_hull_meV_per_atom": 54, "magnetic_order": "none"}, "notes_on_the_results": {"notes": ["Part of Bi 6p lies far down, among the s bands, which pull its lower mark down to −13.6 eV, and can pull its centre too, which comes out at −4.25 eV, so neither is given as a value.", "The highest energy at which Rb 4p holds most of the states is −8.40 eV, and the next band begins 5.35 eV above that."]}, "run_times": {"this_property": ["Our DFT code, r²SCAN+rVV10 single point with density of states, 2 runs (18 atoms, 48 k-points, 405-point k-mesh for the density of states): 34 to 39 s each on 16 vCPUs (Intel Xeon).", "Of these, the runs added for the analysis of the shells (methods run: r²SCAN+rVV10) used 10 vCPU-minutes.", "Of these, the runs added for the analysis of the band edges (methods run: r²SCAN+rVV10) used 9.1 vCPU-minutes.", "A calculation may also rest on runs that weren't added for it."]}}